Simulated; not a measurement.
{"formula": "TlSnVF6", "space_group": "P1", "property": "band gap", "method": {"name": "HSE06, without phonons or spin–orbit coupling, but for the values that name the coupling", "program": "dft", "known_error": "In our tests on 44 magnetic insulators of 3d metals, HSE06 missed the measured gap, mostly an edge of absorption, by 0.7 eV on average, and was usually too wide."}, "notes": ["The least direct gap is taken within one spin.", "HSE06's band edges were sought on its k-mesh, at points where the ground state's bands lie at or near their edges, and where its own levels pointed to a narrower gap. So a place that symmetry doesn't fix is usually taken from those bands, and is only rough.", "Excitations within a partly filled d shell can absorb light far below this gap.", "That is with the moments along c, and is only an estimate, since a magnet's band edges may be other states in the two methods.", "Coordinates of k are in the reciprocal axes of the conventional cell.", "The remaining notes are on the crystal's structure and ground state.", "r²SCAN+U can choose the wrong magnetic order, or give one to a crystal that really has none."], "caution": "The crystal's structure or ground state is in some doubt; see the notes after the results.", "values": {"band_gap_eV": 3.47, "gap_type": "indirect", "valence_top_at": "near k = (0.36, −0.39, 0.52)", "conduction_bottom_at": "Γ", "least_direct_gap_eV": 3.58, "least_direct_gap_at": "near k = (0.36, −0.39, 0.52)", "band_gap_with_spin_orbit_eV": 3.47, "sizes_of_the_largest_moments_within_atomic_spheres_μB": {"V": 1.49}}, "structure": {"cell": {"a": 5.052, "b": 5.766, "c": 5.699, "alpha": 116.87, "beta": 89.54, "gamma": 90.41}, "sites": [["Tl", "1a", 0, 0, 0], ["Sn", "1a", 0.4955, 0.3336, 0.6454], ["V", "1a", 0.596, 0.669, 0.3522], ["F", "1a", 0.334, 0.8214, 0.2425], ["F", "1a", 0.4307, 0.7838, 0.6924], ["F", "1a", 0.4137, 0.3285, 0.2529], ["F", "1a", 0.7825, 0.0162, 0.4874], ["F", "1a", 0.7806, 0.5294, 0.0216], ["F", "1a", 0.8263, 0.5013, 0.5147]], "relaxed_in": "r²SCAN+U (U = 1 eV on V)", "starting_structure": "a calculated one from the Alexandria database"}, "ground_state": {"method": "r²SCAN+U", "program": "dft", "energy_above_hull_meV_per_atom": 42, "band_gap_eV": 1.83, "band_gap_with_spin_orbit_eV": 1.82, "magnetic_order": "ferromagnetic", "kind_of_order_is_decided_in_this_method": false}, "notes_on_the_results": {"notes": ["Both edges belong to the majority spin.", "Spin–orbit coupling doesn't change the gap in r²SCAN+U on this structure, and so is taken not to change HSE06's.", "The remaining notes are on the crystal's structure and ground state.", "The crystal's relaxation moved far from the starting structure.", "The magnetic order is undecided, since the lowest states are too close to rank with confidence.", "The gap depends on the order: in r²SCAN+U and on the same k-points, another state, with opposed spins and no net moment, has a gap that is 0.06 eV wider."]}, "run_times": {"this_property": ["HSE06 single point with band energies (9 atoms, 48 k-points, bands at 5 k-points, spin-polarised): 42 s on 16 vCPUs (AMD EPYC)."]}}